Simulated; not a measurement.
{"formula": "Y4RhGa12", "space_group": "Im-3m", "property": "relaxed structure and formation energy", "method": {"name": "r²SCAN", "program": "dft", "known_error": "On alloys and other crystals with few anions or none in our tests, it missed measured formation enthalpies by 0.05 eV per atom and volumes by 1.5% on average. Its competing phases and elements may have used any of our builds. Put on one zero, their energies agreed within 0.13 meV per atom in nine of ten, but about one magnetic run in fifty ended in another state."}, "notes": ["A learned potential took the relaxation's first steps, and DFT finished it. No distortion of lower symmetry was looked for, except any that an order of spins or orbitals brings, so the crystal may be unstable against one.", "The hull is built from a list of measured and predicted phases of these elements, in the same method. Most of those were relaxed by a learned potential and then loosely by DFT, which in a few left the potential's cell as it was.", "In our tests the cohesive energies of 22 transition metals missed by 0.4 eV per atom on average, and a compound carries its elements' errors in proportion.", "The states at the Fermi level are averaged over about 0.1 eV.", "A label such as Ga1 counts that element's sites, in the structure's order.", "The formation energy is relative to hcp Y (ferromagnetic in r²SCAN, unlike the real metal; the moments lower that metal by about 40 meV per Y atom), fcc Rh and α-Ga.", "Our list of phases has no other structure of this formula, so none was compared."], "structure": {"cell": {"a": 8.561}, "sites": [["Y", "8c", 0.25, 0.25, 0.25], ["Rh", "2a", 0, 0, 0], ["Ga", "12d", 0.25, 0, 0.5], ["Ga", "12e", 0.2925, 0, 0]], "relaxed_in": "r²SCAN", "before_relaxation": {"source": "a calculated one from the Alexandria database", "space_group": "Im-3m", "cell": {"a": 8.626}, "sites": [["Y", "8c", 0.25, 0.25, 0.25], ["Rh", "2a", 0, 0, 0], ["Ga", "12d", 0.25, 0, 0.5], ["Ga", "12e", 0.292, 0, 0]]}}, "values": {"formation_energy_eV_per_atom": -0.663, "energy_above_hull_meV_per_atom": 14, "cohesive_energy_eV_per_atom": 3.96, "band_gap_eV": 0.0, "states_at_fermi_level_per_eV_per_atom": 0.27, "unenhanced_sommerfeld_coefficient_mJ_per_K2_per_mol_of_atoms": 0.65, "density_g_per_cm3": 6.86, "volume_Å3_per_atom": 18.45, "magnetic_order": "none", "dimensions_of_bonding": 3, "is_polar": false, "nearest_neighbours_Å": {"Rh–Ga": 2.5, "Ga–Ga": 2.78, "Y–Ga": 3.03}, "neighbours": {"Y": "12 Ga (6 at 3.03 and 6 at 3.05 Å) [cuboctahedron]", "Rh": "6 Ga at 2.50 Å [octahedron]", "Ga1": "8 Ga (4 at 2.78 and 4 at 3.03 Å) and 4 Y at 3.03 Å [cuboctahedron]", "Ga2": "1 Rh at 2.50 Å, 4 Ga at 2.78 Å and 4 Y at 3.05 Å"}, "shortest_distances_of_other_pairs_Å": {"Y–Rh": 3.71}, "lowest_mixture_of_other_formulas": [{"formula": "Y2Ga5", "space_group": "C2/m", "share_of_atoms": 0.549, "formation_energy_eV_per_atom": -0.669, "structure_is_by_analogy": true}, {"formula": "Y4Rh3Ga16", "space_group": "P4/mmm", "share_of_atoms": 0.451, "formation_energy_eV_per_atom": -0.686, "structure_is_by_analogy": true}], "energy_above_that_mixture_meV_per_atom": 14}, "notes_on_the_results": {"notes": ["The relaxed crystal is itself among the listed phases, one from Alexandria.", "No moments survive from a start with parallel spins."]}, "run_times": {"relaxation_and_ground_state": ["The learned potential PET-MAD, first guess at the structure, which DFT may not use (17 atoms): 13 s on 4 vCPUs (AMD EPYC).", "r²SCAN single point, 4 runs (17 atoms): from 7 s (5×5×5 k-mesh, light settings) to 18 s (7×7×7 k-mesh) on 4 vCPUs (AMD EPYC), summing to 54 s.", "r²SCAN relaxation (17 atoms, 5×5×5 k-mesh, 4 steps): 9 s on 16 vCPUs (AMD EPYC).", "r²SCAN single point with band energies (17 atoms, 6×6×6 k-mesh, bands at 47 k-points): 10 s on 16 vCPUs (AMD EPYC).", "Together these used 9.5 vCPU-minutes."]}}